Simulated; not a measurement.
{"title": "Electromigration barriers: the Ir vacancy in Al3Ir", "crystal": {"formula": "Al3Ir", "structure": "space group P6_3/mmc", "space group": "P6_3/mmc (194)", "r²SCAN conventional cell's edges in Å, and its angles": [4.272, 4.272, 7.746, 90.0, 90.0, 120.0]}, "method": "Plane-wave PAW DFT in our DFT code, in a periodic cell of 192 sites, at the perfect crystal's lattice at 0 K, with no spin–orbit coupling or zero-point energy. The learned potential PET-MAD proposed the starting structures, and gives none of the values. Structures and vibrations are r²SCAN's, without spin, with 0.25 eV of Gaussian smearing and k-points about 0.25 Å⁻¹ apart. Energies are single points on an interpolated mesh that is three times as fine, extrapolated from 0.15 eV of smearing to none, each with a search for lower electronic and magnetic states at 0.41 Å⁻¹. PBEsol and RPBE take those structures, scaled to their own volumes of the crystal. The smooth cutoff's middle is 570 eV in r²SCAN and 360 eV in the others. Each energy is corrected to zero pressure, by r²SCAN's stress and bulk modulus. In our usual cell, of 144 sites, the defect came too near its own image, so the whole search was repeated in this wider one. Forms or routes that had seemed lower in a narrower cell were then tried in this one by DFT, where they fitted. The runs below include every cell's, and our tests of size began from the usual cells. The chemical potentials, and the isolated defects of its binding energy, come from a bulk cell of 144 sites, with this defect's own free energy taken from the wider one. The vibrations of form 4, form 2, form 3 and the saddle of hop 13 were run separately, in 134 minutes on an H100, and aren't among its listed runs.", "lab_check": "This method missed its lab check. The main method differed from the measured values of 12 energies of vacancies' formation and migration by 12% on average; 5 elements' activation energies of self-diffusion by 3% on average; 5 elements' diffusion coefficients at high temperatures by a factor of 6.9 on average (all too low); 7 tracers' activation energies in compounds by 27% on average (5 too high); and 4 tracers' diffusion coefficients in compounds by a factor of 110 on average (all too low). Those are in Al, Co, Cu, Mo, MoSi2, Ni2Si, Ni3Al, NiAl, TiAl and W, and we found no firm value for Ru, Rh or Ir. Only the compounds' tracers were outside our limits. Compounds were taken as exactly stoichiometric, though a slight excess of one element can move their energies by more than these misses.", "our_tests": "In r²SCAN, in five or six crystals of high symmetry, cells of over twice the size moved 24 single defects' formation energies by 2% on average (0.13 eV at most), and 10 vacancies' barriers by 2% (0.08 eV). One of those cells' 9 searches for an interstitial missed its lowest form, by 0.2 eV. Denser k-points moved such energies by under 1% on average, and prefactors by up to threefold. A second search, on another potential, repeated 20 of 20 defects' barriers, and VASP's single points differed on 13 by under 1% on average (0.04 eV at most). A search can still miss a lower form or route. ", "about": "As this defect travels it carries 1 Ir atom the other way. A migration barrier is the highest saddle of the lowest route found on which the defect advances without end, over the lowest form that has the same atoms, which needn't lie on that route. How much it carries depends on its number too, so the activation energy adds its formation energy, with atoms taken from or given to the bulk. That is an effective energy at 300 °C, with the chemical potentials that the bulk's single defects set at the exact composition. Rates are from classical harmonic transition-state theory, with the forms in equilibrium with each other, and are poor for barriers under about 0.15 eV. All methods use r²SCAN's vibrations of all the free atoms, in which any mode under 1.0 THz counts as that, but for a saddle's unstable one. Diffusion is that of a walk on the listed hops. A hop with no prefactor of its own takes that of r²SCAN's limiting one, and a form with no vibrations of its own takes the entropy of r²SCAN's lowest. The walk's count of parallel paths can be threefold off. The temperatures stand for a working chip, an accelerated test and the hottest step in making its wiring, at zero pressure. The current's force isn't calculated here. Lengths are in Å, volumes in Å³, charges in e and moments in μB. Directions have three indices. Bader charges are rough, and are left out where the program found their basins unstable. In r²SCAN the Ir vacancy rests at 0 K as Al vacancy and Al on Ir's site, which is 0.06 eV lower, and its barrier counts from there.", "search": {"about": "The potential tried hops of near atoms of either element into an empty site, and of two in a chain where one alone fell back. The defect had to stay within about 5 Å across, with at most three further misplaced atoms or empty sites. It sought no saddle over 7 eV. r²SCAN screened the likely hops by single points, and refined the lowest routes by climbing-image elastic bands.", "on the potential": {"forms": 66, "elastic bands": 1279}, "in r²SCAN": {"single points": 31, "relaxations": 22, "elastic bands": 31}}, "binding energy of form 1 against its parts far apart (Al vacancy and Al on Ir's site), in eV, positive if bound": {"r²SCAN": 0.48, "PBEsol": 0.67, "RPBE": 0.58}, "supercell": [[12.8153, -7.3989, 0.0], [0.0, 14.7978, 0.0], [0.0, 0.0, 15.4911]], "perfect crystal, in r²SCAN": {"Al": {"mean Bader charge": 1.98, "mean Bader volume": 6.33}, "Ir": {"mean Bader charge": -5.96, "mean Bader volume": 42.2}}, "forms, with energies over each method's lowest": [{"form": 1, "energy, eV": {"r²SCAN": 0.0, "PBEsol": 0.29, "RPBE": 0.08}, "in r²SCAN": {"parts": [{"part": "Al vacancy", "site's multiplicity and symmetry": "4, 3m.", "neighbours": {"Al": "1 at 1.38, 2 at 2.39, 1 at 2.44, 3 at 2.63", "Ir": "1 at 2.68, 1 at 2.92, 2 at 2.95"}, "neighbours in the perfect cell": {"Ir": "1 at 2.55, 3 at 2.80", "Al": "1 at 2.64, 3 at 2.76, 3 at 2.80"}}, {"part": "Al on Ir's site", "neighbours": {"Al": "2 at 2.54, 1 at 2.57, 1 at 2.59, 1 at 2.71, 2 at 2.76, 2 at 2.82, 1 at 2.97, 1 at 3.07"}}], "the parts' distances from each other, from an antisite's lattice site": [7.83], "other atoms far off any site, with that distance": [["Al", 1.38], ["Al", 0.75]], "structure": {"elements, in order": "Al144Ir47", "positions": [[0.0001, 2.2549, 1.9213], [0.0, 0.0487, 5.4492], [0.0, 2.5343, 4.4981], [2.1736, 1.1782, 0.5998], [2.1731, 1.1277, 3.3291], [0.0, 2.4017, 7.1137], [0.0, -0.0084, 9.6392], [0.0001, -0.0003, 13.5482], [0.0001, 2.4742, 12.223], [2.1505, 1.2161, 8.3592], [2.1321, 1.2266, 10.9797], [0.0001, 2.4534, 14.8485], [6.4005, -3.6688, 1.9031], [6.3926, -3.7364, 5.8085], [6.4033, -1.2382, 4.4956], [8.5748, -2.4506, 0.6298], [8.5513, -2.4728, 3.257], [6.3449, -1.2539, 7.1224], [6.402, -3.6921, 9.6555], [6.4048, -3.7032, 13.534], [6.4078, -1.2228, 12.2416], [8.5468, -2.4559, 8.3472], [8.5353, -2.472, 10.9939], [6.4056, -1.2552, 14.8873], [4.367, 0.0226, 1.9196], [4.1874, -0.0305, 5.7384], [4.2657, 2.466, 4.4983], [6.4782, 1.2257, 0.6246], [6.4309, 1.2499, 3.2576], [4.2662, 2.4499, 7.1211], [4.2779, 0.0017, 9.679], [4.2694, -0.0039, 13.5759], [4.2611, 2.4566, 12.2404], [6.4236, 1.2349, 8.3481], [6.409, 1.2455, 10.9906], [4.3118, 2.4652, 14.881], [2.1362, 3.6243, 1.9709], [2.1345, 3.7676, 5.8075], [2.1702, 6.2482, 4.4839], [4.2406, 4.9482, 0.6298], [4.2641, 4.9262, 3.257], [2.0958, 6.212, 7.1295], [2.1389, 3.692, 9.6832], [2.1424, 3.6968, 13.6021], [2.1401, 6.1509, 12.2569], [4.2685, 4.9429, 8.3472], [4.2801, 4.927, 10.9939], [2.1271, 6.2179, 14.8937], [0.0001, 7.3716, 1.9426], [0.0001, 7.5107, 5.6473], [-0.0001, 11.1027, 3.8783], [2.1166, 8.7124, 0.693], [1.8795, 8.8374, 3.4215], [0.0001, 9.8845, 6.9353], [0.0001, 7.3902, 9.6717], [0.0, 7.4061, 13.5694], [0.0001, 9.8609, 12.2261], [2.0976, 8.6614, 8.3804], [2.138, 8.617, 11.0044], [0.0, 9.9111, 14.8446], [10.6792, -3.7745, 1.9709], [10.6809, -3.6313, 5.8074], [10.6452, -1.1506, 4.484], [0.0001, 4.9251, 0.6149], [0.0, 4.9975, 3.2904], [10.7196, -1.187, 7.1295], [10.6765, -3.7069, 9.683], [10.673, -3.7021, 13.6021], [10.6753, -1.248, 12.2569], [0.0001, 4.9079, 8.3571], [0.0, 4.9433, 10.9965], [10.6883, -1.181, 14.8937], [8.6474, 0.0253, 2.0139], [8.4755, -0.0315, 5.8582], [8.5726, 2.4363, 4.473], [10.6987, 1.3134, 0.693], [10.9357, 1.4385, 3.4214], [8.5936, 2.4784, 7.1142], [8.5524, 0.0027, 9.6794], [8.542, -0.0058, 13.5646], [8.5478, 2.4609, 12.2401], [10.7177, 1.2625, 8.3804], [10.6774, 1.2181, 11.0044], [8.5663, 2.4741, 14.8705], [6.4148, 3.7301, 1.9031], [6.4228, 3.6626, 5.8085], [6.4122, 6.1607, 4.4956], [8.604, 4.93, 0.6242], [8.5198, 4.9455, 3.2628], [6.4703, 6.145, 7.1224], [6.4134, 3.7068, 9.6556], [6.4107, 3.6957, 13.534], [6.4077, 6.1761, 12.2416], [8.6082, 4.9402, 8.3443], [8.5316, 4.9256, 10.9856], [6.4097, 6.1438, 14.8873], [4.1679, 7.4241, 2.0138], [4.3398, 7.3674, 5.8581], [4.2427, 9.8353, 4.473], [6.3372, 8.6246, 0.6246], [6.3843, 8.6488, 3.2576], [4.2217, 9.8773, 7.1142], [4.263, 7.4016, 9.6793], [4.2733, 7.3931, 13.5645], [4.2675, 9.8599, 12.2401], [6.3919, 8.6338, 8.3481], [6.4063, 8.6444, 10.9906], [4.2491, 9.8729, 14.8704], [2.1046, 11.1863, 2.2031], [2.0994, 11.0171, 5.5861], [1.98, -1.4893, 4.3451], [4.2112, -2.4691, 0.6242], [4.2956, -2.4533, 3.2628], [2.0619, -1.2244, 7.0373], [2.1291, 11.0985, 9.6895], [2.132, 11.0994, 13.5517], [2.1568, -1.23, 12.23], [4.2071, -2.4588, 8.3443], [4.2838, -2.4732, 10.9856], [2.0888, -1.263, 14.855], [10.7107, 3.7874, 2.2028], [10.7158, 3.6182, 5.5863], [10.8351, 5.9097, 4.3452], [0.0001, 12.3525, 0.8181], [0.0, 14.4316, 2.5936], [10.7535, 6.1745, 7.0374], [10.6862, 3.6996, 9.6894], [10.6834, 3.7005, 13.5516], [10.6585, 6.169, 12.23], [0.0001, 12.293, 8.3865], [0.0, 12.3465, 11.0095], [10.7266, 6.1359, 14.8551], [8.4483, 7.4216, 1.9198], [8.628, 7.3684, 5.7385], [8.5496, -4.933, 4.4983], [10.6418, -6.2207, 0.5999], [10.6422, -6.2711, 3.3291], [8.5491, -4.9489, 7.1211], [8.5375, 7.4006, 9.6791], [8.546, 7.395, 13.576], [8.5543, -4.9423, 12.2404], [10.6648, -6.1828, 8.3593], [10.6833, -6.1723, 10.9798], [8.5036, -4.9336, 14.8811], [2.1441, 1.3362, 5.8568], [0.0, 2.4598, 9.6806], [2.1336, 1.2284, 13.5145], [6.4919, -1.2044, 1.9407], [8.5063, -2.4861, 5.8077], [6.4101, -1.2258, 9.6845], [8.5443, -2.4738, 13.5543], [4.3176, 2.477, 1.9325], [6.3486, 1.1964, 5.8053], [4.2772, 2.4686, 9.6884], [6.4122, 1.2288, 13.5529], [2.1095, 6.0688, 1.9311], [4.309, 4.9128, 5.8077], [2.1338, 6.152, 9.7068], [4.2711, 4.9251, 13.5543], [0.0, 9.8027, 1.8158], [2.2388, 8.5508, 5.8904], [0.0, 9.8577, 9.6737], [2.1454, 8.6356, 13.5593], [10.7059, -1.3299, 1.9312], [0.0, 5.0045, 5.8204], [10.6816, -1.2469, 9.7068], [0.0001, 4.923, 13.5524], [8.5373, 2.4908, 1.9225], [10.5766, 1.1519, 5.8904], [8.5479, 2.4721, 9.6898], [10.67, 1.2367, 13.5593], [6.3235, 6.1946, 1.9406], [8.5369, 4.9045, 5.8089], [6.4053, 6.1731, 9.6845], [8.5434, 4.926, 13.5448], [4.2781, 9.8897, 1.9225], [6.4667, 8.5953, 5.8054], [4.2674, 9.871, 9.6898], [6.4032, 8.6277, 13.5529], [2.2572, -1.1425, 1.855], [4.2785, -2.4944, 5.809], [2.1402, -1.2313, 9.6764], [4.272, -2.4729, 13.5448], [10.558, 6.2564, 1.8551], [0.0, 12.4057, 5.9311], [10.6752, 6.1676, 9.6765], [0.0, 12.3405, 13.5643], [8.4978, -4.9218, 1.9325], [10.6712, -6.0627, 5.8568], [8.5382, -4.9303, 9.6885], [10.6819, -6.1705, 13.5146]]}}}, {"form": 2, "energy, eV": {"r²SCAN": 0.06, "PBEsol": 0.1, "RPBE": 0.06}, "in r²SCAN": {"parts": ["Ir vacancy"], "its vibrations' entropy over form 1's, with thermal expansion, in k": -1.3, "its share of these defects at 300 °C": 0.14}}, {"form": 3, "energy, eV": {"r²SCAN": 0.1, "PBEsol": 0.43, "RPBE": 0.15}, "in r²SCAN": {"parts": [{"part": "Al vacancy", "site's multiplicity and symmetry": "4, 3m."}, "Al on Ir's site"], "the parts' distances from each other, from an antisite's lattice site": [2.8], "other atoms far off any site, with that distance": [["Al", 0.95], ["Al", 0.84], ["Al", 0.72], ["Al", 0.71], ["Al", 0.6]], "its vibrations' entropy over form 1's, with thermal expansion, in k": -3.4, "its share of these defects at 300 °C": 0.01}}, {"form": 4, "energy, eV": {"r²SCAN": 0.12, "PBEsol": 0.0, "RPBE": 0.0}, "in r²SCAN": {"parts": ["Ir vacancy"], "its vibrations' entropy over form 1's, with thermal expansion, in k": 0.6, "its share of these defects at 300 °C": 0.02}}, {"form": 5, "energy, eV": {"r²SCAN": 0.14, "PBEsol": 0.43, "RPBE": 0.27}, "in r²SCAN": {"parts": [{"part": "Al vacancy", "site's multiplicity and symmetry": "4, 3m."}, "Al on Ir's site"], "the parts' distances from each other, from an antisite's lattice site": [2.55]}}, {"form": 6, "energy, eV": {"r²SCAN": 0.31, "PBEsol": 0.58, "RPBE": 0.38}, "in r²SCAN": {"parts": [{"part": "Al vacancy", "site's multiplicity and symmetry": "4, 3m."}, "Al on Ir's site"], "the parts' distances from each other, from an antisite's lattice site": [2.8], "other atoms far off any site, with that distance": [["Al", 0.8]]}}, {"form": 7, "energy, eV": {"r²SCAN": 1.38, "PBEsol": 1.49, "RPBE": 1.19}, "in r²SCAN": {"parts": [{"part": "Al vacancy", "site's multiplicity and symmetry": "4, 3m."}, "Al on Ir's site", "Al on Ir's site", {"part": "Ir on Al's site", "site's multiplicity and symmetry": "4, 3m."}], "the parts' distances from each other, from an antisite's lattice site": [8.92, 6.66, 8.54, 4.59, 2.55, 2.8], "other atoms far off any site, with that distance": [["Al", 1.34]]}}, {"form": 8, "energy, eV": {"r²SCAN": 1.44, "PBEsol": 1.15, "RPBE": 1.08}, "in r²SCAN": {"parts": ["Ir vacancy", "Al on Ir's site", {"part": "Ir on Al's site", "site's multiplicity and symmetry": "4, 3m."}], "the parts' distances from each other, from an antisite's lattice site": [4.59, 2.8, 2.55], "other atoms far off any site, with that distance": [["Al", 0.62]]}}, {"form": 9, "energy, eV": {"r²SCAN": 1.44, "PBEsol": 1.29, "RPBE": 1.17}, "in r²SCAN": {"parts": ["Ir vacancy", "Al on Ir's site", {"part": "Ir on Al's site", "site's multiplicity and symmetry": "4, 3m."}], "the parts' distances from each other, from an antisite's lattice site": [4.59, 2.8, 2.55], "other atoms far off any site, with that distance": [["Al", 0.75]]}}, {"form": 10, "energy, eV": {"r²SCAN": 1.69, "PBEsol": 1.39, "RPBE": 1.32}, "in r²SCAN": {"parts": ["Ir vacancy", "Al on Ir's site", {"part": "Ir on Al's site", "site's multiplicity and symmetry": "4, 3m."}], "the parts' distances from each other, from an antisite's lattice site": [4.59, 2.55, 2.8]}}, {"form": 11, "energy, eV": {"r²SCAN": 1.71, "PBEsol": 1.58, "RPBE": 1.4}, "in r²SCAN": {"parts": [{"part": "Al vacancy", "site's multiplicity and symmetry": "4, 3m."}, "Al on Ir's site", "Al on Ir's site", {"part": "Ir on Al's site", "site's multiplicity and symmetry": "4, 3m."}], "the parts' distances from each other, from an antisite's lattice site": [2.55, 6.88, 5.11, 4.59, 2.55, 2.8]}}, {"form": 12, "energy, eV": {"r²SCAN": 2.0, "PBEsol": 2.02, "RPBE": 1.72}, "in r²SCAN": {"parts": [{"part": "Al vacancy", "site's multiplicity and symmetry": "4, 3m."}, "Al on Ir's site", "Al on Ir's site", {"part": "Ir on Al's site", "site's multiplicity and symmetry": "2, -6m2"}], "the parts' distances from each other, from an antisite's lattice site": [2.55, 4.98, 3.55, 4.27, 2.47, 2.47], "other atoms far off any site, with that distance": [["Al", 0.93], ["Al", 0.87], ["Al", 0.78], ["Al", 0.67]]}}, {"form": 13, "energy, eV": {"r²SCAN": 2.33, "PBEsol": 2.17, "RPBE": 2.0}, "in r²SCAN": {"parts": [{"part": "Al vacancy", "site's multiplicity and symmetry": "2, -6m2"}, "Al on Ir's site", "Al on Ir's site", {"part": "Ir on Al's site", "site's multiplicity and symmetry": "4, 3m."}], "the parts' distances from each other, from an antisite's lattice site": [4.59, 2.47, 3.55, 4.59, 2.8, 2.55]}}, {"form": 14, "energy, eV": {"r²SCAN": 2.58, "PBEsol": 2.46, "RPBE": 2.16}, "in r²SCAN": {"parts": [{"part": "Al vacancy", "site's multiplicity and symmetry": "4, 3m."}, "Ir vacancy", "Al on Ir's site", {"part": "Ir interstitial", "neighbours": {"Al": "1 at 2.46, 1 at 2.47, 1 at 2.51, 1 at 2.54, 2 at 2.61, 2 at 2.64, 1 at 2.81", "Ir": "1 at 3.03"}}], "the parts' distances from each other, from an antisite's lattice site": [6.88, 2.55, 4.65, 4.59, 3.21, 2.71], "other atoms far off any site, with that distance": [["Al", 0.91], ["Al", 0.62]]}}, {"form": 15, "energy, eV": {"r²SCAN": 2.61, "PBEsol": 2.45, "RPBE": 2.11}, "in r²SCAN": {"parts": [{"part": "Al vacancy", "site's multiplicity and symmetry": "4, 3m."}, "Al on Ir's site", "Al on Ir's site", {"part": "Ir on Al's site", "site's multiplicity and symmetry": "2, -6m2"}], "the parts' distances from each other, from an antisite's lattice site": [2.8, 2.8, 2.8, 4.27, 2.47, 2.47], "other atoms far off any site, with that distance": [["Al", 0.89], ["Al", 0.84], ["Al", 0.84], ["Al", 0.74], ["Al", 0.69], ["Al", 0.61]]}}, {"form": 16, "energy, eV": {"r²SCAN": 2.82, "PBEsol": 2.37, "RPBE": 2.24}, "in r²SCAN": {"parts": ["Ir vacancy", "Ir vacancy", {"part": "Ir interstitial", "neighbours": {"Al": "2 at 2.46, 4 at 2.57, 2 at 2.59"}}], "the parts' distances from each other": [4.59, 3.11, 3.11]}}, {"form": 17, "energy, eV": {"r²SCAN": 2.86, "PBEsol": 2.52, "RPBE": 2.3}, "in r²SCAN": {"parts": ["Ir vacancy", "Al on Ir's site", {"part": "Ir on Al's site", "site's multiplicity and symmetry": "2, -6m2"}], "the parts' distances from each other, from an antisite's lattice site": [4.27, 2.47, 2.47], "other atoms far off any site, with that distance": [["Al", 0.98], ["Al", 0.88], ["Al", 0.69], ["Al", 0.68]]}}, {"form": 18, "energy, eV": {"r²SCAN": 2.91, "PBEsol": 2.47, "RPBE": 2.17}, "in r²SCAN": {"parts": ["Ir vacancy", "Al on Ir's site", {"part": "Ir on Al's site", "site's multiplicity and symmetry": "2, -6m2"}], "the parts' distances from each other, from an antisite's lattice site": [4.27, 2.47, 2.47], "other atoms far off any site, with that distance": [["Al", 0.98], ["Al", 0.95], ["Al", 0.89], ["Al", 0.84], ["Al", 0.81], ["Al", 0.77], ["Al", 0.75], ["Al", 0.72], ["Al", 0.71], ["Al", 0.67]]}}, {"form": 19, "energy, eV": {"r²SCAN": 2.92, "PBEsol": 2.69, "RPBE": 2.27}, "in r²SCAN": {"parts": [{"part": "Al vacancy", "site's multiplicity and symmetry": "4, 3m."}, "Al on Ir's site", "Al on Ir's site", {"part": "Ir on Al's site", "site's multiplicity and symmetry": "2, -6m2"}], "the parts' distances from each other, from an antisite's lattice site": [2.8, 2.8, 2.8, 4.27, 2.47, 2.47], "other atoms far off any site, with that distance": [["Al", 0.92], ["Al", 0.87], ["Al", 0.85], ["Al", 0.83], ["Al", 0.8], ["Al", 0.76], ["Al", 0.73], ["Al", 0.72], ["Al", 0.69]]}}], "hops, with energies likewise": [{"hop": 1, "from form": 5, "to form": 3, "moves": ["Al goes 2.14 Å, from Al's site to off the sites", "Al goes 1.38 Å"], "saddle, eV": {"r²SCAN": 0.34, "PBEsol": 0.56, "RPBE": 0.35}}, {"hop": 2, "from form": 1, "to form": 2, "moves": ["Al goes 2.03 Å, from Al's site to Al's site", "Al goes 1.91 Å along about ⟨120⟩, from Ir's site to Al's site", "Al goes 1.27 Å, from off the sites to Al's site"], "saddle, eV": {"r²SCAN": 0.69, "PBEsol": 0.81, "RPBE": 0.62}, "note": "To within 0.15 Å, its saddle is also that of this hop in another orientation, and they share its rate in the diffusion."}, {"hop": 3, "from form": 6, "to form": 6, "moves": ["Al goes 2.28 Å along about ⟨001⟩, from Al's site to Al's site"], "saddle, eV": {"r²SCAN": 1.37, "PBEsol": 1.58, "RPBE": 1.33}}, {"hop": 4, "from form": 3, "to form": 1, "moves": ["Al goes 2.66 Å, from Al's site to Al's site", "Al goes 2.12 Å, from Al's site to Al's site", "Al goes 1.35 Å, from Al's site to off the sites", "Al goes 0.94 Å, from off the sites to Al's site", "Al goes 0.83 Å along about ⟨001⟩"], "saddle, eV": {"r²SCAN": 1.39, "PBEsol": 1.58, "RPBE": 1.24}}, {"hop": 5, "from form": 1, "to form": 5, "moves": ["Al goes 3.35 Å along about ⟨12-1⟩, from Al's site to Al's site", "Al goes 2.12 Å, from Al's site to Al's site", "Al goes 1.34 Å, from off the sites to Al's site"], "saddle, eV": {"r²SCAN": 1.45, "PBEsol": 1.57, "RPBE": 1.27}}, {"hop": 6, "from form": 8, "to form": 9, "moves": ["Al goes 1.14 Å along about ⟨112⟩"], "saddle, eV": {"r²SCAN": 1.59, "PBEsol": 1.34, "RPBE": 1.26}}, {"hop": 7, "from form": 6, "to form": 6, "moves": ["Al goes 4.13 Å along about ⟨010⟩, from Al's site to Al's site", "Al swings aside and back", "Al swings aside and back", "Al swings aside and back", "Al goes 1.26 Å along about ⟨010⟩"], "saddle, eV": {"r²SCAN": 1.76, "PBEsol": 2.03, "RPBE": 1.68}}, {"hop": 8, "from form": 10, "to form": 11, "moves": ["Al goes 1.59 Å along about ⟨001⟩, from Al's site to Ir's site"], "saddle, eV": {"r²SCAN": 1.9, "PBEsol": 1.65, "RPBE": 1.49}}, {"hop": 9, "from form": 10, "to form": 13, "moves": ["Al goes 1.63 Å, from Al's site to Ir's site"], "saddle, eV": {"r²SCAN": 2.35, "PBEsol": 2.14, "RPBE": 2.0}}, {"hop": 10, "from form": 13, "to form": 8, "moves": ["Al goes 2.44 Å, from Al's site to Al's site", "Al goes 2.05 Å along about ⟨001⟩, from Ir's site to Al's site"], "saddle, eV": {"r²SCAN": 2.36, "PBEsol": 2.28, "RPBE": 2.04}}, {"hop": 11, "from form": 8, "to form": 7, "moves": ["Al goes 2.68 Å, from Al's site to Al's site", "Al goes 2.37 Å along about ⟨2-21⟩, from Al's site to Al's site", "Al goes 2.13 Å along about ⟨001⟩, from Al's site to Ir's site", "Al goes 1.43 Å, from Al's site to off the sites"], "saddle, eV": {"r²SCAN": 2.36, "PBEsol": 2.41, "RPBE": 2.14}}, {"hop": 12, "from form": 2, "to form": 12, "moves": ["Al goes 2.52 Å along about ⟨001⟩, from Al's site to Ir's site", "Ir goes 2.26 Å, from Ir's site to Al's site", "Al goes 2.12 Å along about ⟨120⟩, from Al's site to Ir's site", "Al goes 1.05 Å, from Al's site to off the sites"], "saddle, eV": {"r²SCAN": 2.74, "PBEsol": 2.46, "RPBE": 2.29}, "note": "To within 0.15 Å, its saddle is also that of this hop in another orientation, and they share its rate in the diffusion."}, {"hop": 13, "from form": 7, "to form": 8, "moves": ["Al goes 2.5 Å, from Al's site to Al's site", "Al goes 2.41 Å along about ⟨2-21⟩, from Al's site to Al's site", "Ir goes 2.1 Å, from Al's site to Al's site", "Al goes 2.17 Å along about ⟨001⟩, from Ir's site to Al's site", "Al goes 1.49 Å, from off the sites to Al's site"], "saddle, eV": {"r²SCAN": 2.71, "PBEsol": 2.87, "RPBE": 2.49}, "r²SCAN Vineyard prefactor from form 1, THz": 3.3, "note": "To within 0.15 Å, its saddle is also that of this hop in another orientation, and they share its rate in the diffusion."}, {"hop": 14, "from form": 9, "to form": 10, "moves": ["Al goes 3.03 Å along about ⟨-221⟩, from Ir's site to Al's site", "Al goes 2.17 Å along about ⟨001⟩, from Al's site to Ir's site", "Al goes 1.06 Å"], "saddle, eV": {"r²SCAN": 2.8, "PBEsol": 2.64, "RPBE": 2.42}}, {"hop": 15, "from form": 17, "to form": 12, "moves": ["Al goes 2.14 Å, from Al's site to Ir's site"], "saddle, eV": {"r²SCAN": 2.87, "PBEsol": 2.54, "RPBE": 2.32}}, {"hop": 16, "from form": 16, "to form": 14, "moves": ["Al goes 1.89 Å along about ⟨001⟩, from Al's site to Ir's site"], "saddle, eV": {"r²SCAN": 3.03, "PBEsol": 2.67, "RPBE": 2.43}}, {"hop": 17, "from form": 6, "to form": 11, "moves": ["Ir goes 2.31 Å, from Ir's site to Al's site", "Al goes 2.13 Å along about ⟨001⟩, from Al's site to Ir's site", "Al goes 1.09 Å"], "saddle, eV": {"r²SCAN": 3.01, "PBEsol": 2.9, "RPBE": 2.61}, "r²SCAN Vineyard prefactor from form 1, THz": 640.0}, {"hop": 18, "from form": 17, "to form": 18, "moves": ["Al goes 0.92 Å, from Al's site to off the sites", "Al goes 0.88 Å along about ⟨001⟩", "Al goes 0.82 Å, from Al's site to off the sites", "Al goes 0.67 Å", "Al goes 0.67 Å along about ⟨210⟩"], "saddle, eV": {"r²SCAN": 3.05, "PBEsol": 2.49, "RPBE": 2.23}}, {"hop": 19, "from form": 15, "to form": 19, "moves": ["Al goes 1.12 Å, from Al's site to off the sites", "Al goes 0.87 Å along about ⟨001⟩"], "saddle, eV": {"r²SCAN": 3.05, "PBEsol": 2.73, "RPBE": 2.36}}, {"hop": 20, "from form": 15, "to form": 19, "moves": ["Al goes 1.54 Å, from Al's site to off the sites", "Al goes 1.38 Å"], "saddle, eV": {"r²SCAN": 3.08, "PBEsol": 2.76, "RPBE": 2.41}}], "directions": {"in the basal plane": {"the hops in one period of r²SCAN's route, each in some orientation and sense": [17, 8, 9, 10, 11, 13, 10, 9, 8, 17, 7, 17, 8, 9, 10, 11, 13, 10, 9, 8, 17, 7], "limiting hop": {"r²SCAN": 17, "PBEsol": 17, "RPBE": 17}, "migration barrier, eV": {"r²SCAN": 3.01, "PBEsol": 2.9, "RPBE": 2.61, "spread": "0.41 eV, or 14% of their mean size"}, "form 1 isn't on this route, whose barrier from its own lowest form is, in eV": {"r²SCAN": 2.7, "PBEsol": 2.31, "RPBE": 2.22}, "each method's limiting saddle over the plain Ir vacancy, eV": {"r²SCAN": 2.96, "PBEsol": 2.79, "RPBE": 2.54}, "r²SCAN migration volume": -4.9, "rates": {"r²SCAN unstable mode, i THz": 2.8, "r²SCAN Vineyard prefactor from form 1, in the fixed cell, THz": 640.0, "modes too soft to be harmonic, which count as 1.0 THz, with a slightly unstable one negative": [0.8, 0.5], "prefactor with thermal expansion, as used, THz": 120.0, "prefactor in a method with another limiting hop or lowest form, from r²SCAN's vibrations of those, with thermal expansion, as used, THz": {"PBEsol": 64.0, "RPBE": 64.0}, "log10 of the passages over one such saddle each way, per second, over the number of defects in the lowest form": {"100 °C": {"r²SCAN": -26.6, "PBEsol": -25.3, "RPBE": -21.4, "spread": 5.2}, "300 °C": {"r²SCAN": -12.4, "PBEsol": -11.7, "RPBE": -9.1, "spread": 3.3}, "400 °C": {"r²SCAN": -8.5, "PBEsol": -7.9, "RPBE": -5.7, "spread": 2.8}}}, "log10 of the defect's own diffusion coefficient at 300 °C, in cm²/s": {"r²SCAN": -28.6, "PBEsol": -27.7, "RPBE": -25.0}, "doubts": ["Some of these results are doubtful; see the notes after them."], "limiting saddle, in r²SCAN": {"moving atoms": [{"element": "Ir", "off the straight line": 0.1, "neighbours": {"Al": "1 at 2.47, 1 at 2.48, 1 at 2.50, 1 at 2.52, 1 at 2.54, 2 at 2.61, 1 at 2.76"}}, {"element": "Al", "off the straight line": 0.12, "neighbours": {"Ir": "1 at 2.61, 1 at 3.22", "Al": "2 at 2.68, 1 at 2.69, 1 at 2.76, 1 at 2.78, 1 at 2.81, 1 at 2.87, 1 at 2.93, 1 at 2.95, 1 at 3.27"}}, {"element": "Al", "off the straight line": 0.06, "neighbours": {"Ir": "1 at 2.47, 1 at 2.80, 1 at 2.93", "Al": "1 at 2.62, 1 at 2.64, 2 at 2.72, 1 at 2.75, 1 at 2.82, 1 at 2.85, 1 at 2.96, 1 at 3.11, 1 at 3.16"}}], "structure": {"elements, in order": "Al144Ir47", "positions": [[0.0195, -0.034, 1.9132], [0.0001, 0.0065, 5.8056], [-0.0245, 2.459, 4.4981], [2.1331, 1.228, 0.6292], [2.1647, 1.2725, 3.2675], [0.0008, 2.4502, 7.1283], [-0.014, -0.0891, 9.715], [-0.0056, 0.0122, 13.5618], [0.0031, 2.49, 12.2381], [2.1186, 1.2075, 8.3929], [2.1323, 1.2044, 11.014], [0.0061, 2.5064, 14.8891], [6.4501, -3.6893, 1.9212], [6.4207, -3.6874, 5.8076], [6.4691, -1.1943, 4.5077], [8.5771, -2.3866, 0.6192], [8.5462, -2.5328, 3.2336], [6.5012, -1.2238, 7.1058], [6.4626, -3.6735, 9.7107], [6.3912, -3.7085, 13.5731], [6.4066, -1.2468, 12.2391], [8.6144, -2.5413, 8.3582], [8.5725, -2.3448, 10.9842], [6.4125, -1.2221, 14.8856], [4.3093, 0.0319, 1.9186], [4.2816, 0.0188, 5.8305], [4.3322, 2.5365, 4.5375], [6.5017, 1.2177, 0.6628], [6.3659, 1.2378, 3.2558], [4.1917, 2.4863, 7.1669], [4.2943, -0.0127, 9.7241], [4.2583, -0.0183, 13.5399], [4.2619, 2.4496, 12.2651], [6.3237, 1.1862, 8.3402], [6.4138, 1.2204, 11.0278], [4.2935, 2.4348, 14.9043], [2.1031, 3.7211, 1.8996], [2.105, 3.7326, 5.7951], [2.0404, 6.2376, 4.4887], [4.2803, 4.934, 0.6286], [4.1949, 4.9776, 3.2684], [1.9789, 6.2516, 7.0837], [2.1113, 3.696, 9.7283], [2.1485, 3.69, 13.571], [2.1886, 6.1324, 12.2164], [4.1114, 5.0391, 8.3263], [4.3838, 4.8549, 10.9661], [2.1396, 6.1586, 14.8765], [-0.1541, 7.4961, 2.4566], [-0.1864, 7.5192, 5.6085], [0.0839, 9.9664, 4.3893], [2.0098, 8.582, 0.6306], [2.1871, 8.6948, 3.2351], [0.0389, 9.8181, 7.1604], [-0.1101, 7.4515, 9.4183], [0.011, 7.388, 13.5475], [-0.0218, 9.8288, 12.2547], [2.175, 8.6694, 8.3803], [2.0562, 8.5881, 11.0028], [-0.0455, 9.8368, 14.8555], [10.6861, -3.7718, 1.9011], [10.6746, -3.6913, 5.8773], [10.6479, -1.3524, 4.4071], [-0.0235, 5.0657, 0.6301], [-0.015, 4.8756, 3.2348], [10.6993, -1.1034, 7.2136], [10.6941, -3.7766, 9.7317], [10.6794, -3.6776, 13.5674], [10.6887, -1.199, 12.2582], [-0.0437, 4.8896, 8.3685], [-0.005, 5.0181, 11.0002], [10.6775, -1.1705, 14.862], [8.673, 0.0389, 2.2706], [8.675, 0.0803, 5.7252], [8.2553, 2.6513, 4.5331], [10.7393, 1.2206, 0.8684], [10.5551, 1.3092, 4.127], [8.4612, 2.4449, 7.242], [8.7196, 0.0561, 9.2189], [8.54, -0.0056, 13.5465], [8.5439, 2.4685, 12.3717], [10.7188, 1.2262, 10.8196], [8.6276, 2.4119, 14.959], [6.378, 3.7252, 1.9765], [6.3713, 3.7293, 6.2602], [6.3734, 6.0867, 4.5358], [8.6317, 4.8495, 0.6636], [8.5173, 4.9924, 3.2501], [6.3921, 6.2254, 7.1681], [6.3103, 3.7541, 9.1468], [6.4142, 3.6939, 13.6047], [6.4026, 6.1712, 12.2682], [8.5686, 4.9698, 8.3279], [8.5391, 4.9373, 11.0232], [6.4564, 6.1592, 14.9088], [4.2396, 7.4237, 1.9106], [4.2455, 7.4105, 5.8174], [4.2941, 9.887, 4.4993], [6.4022, 8.6421, 0.6305], [6.4105, 8.595, 3.2686], [4.2903, 9.8846, 7.1283], [4.2514, 7.4085, 9.7517], [4.2838, 7.3866, 13.5829], [4.2568, 9.8356, 12.2411], [6.4062, 8.6499, 8.3945], [6.434, 8.6286, 11.0139], [4.2333, 9.8456, 14.8928], [2.2104, 11.14, 1.8873], [2.16, 11.1181, 5.8294], [2.1726, -1.2085, 4.4939], [4.3021, -2.4513, 0.6217], [4.3287, -2.438, 3.2618], [2.1563, -1.2233, 7.1199], [2.1982, 11.1202, 9.727], [2.1152, 11.0822, 13.5604], [2.0698, -1.2812, 12.2155], [4.3303, -2.4351, 8.3634], [4.2847, -2.4721, 11.0104], [2.1146, -1.2463, 14.8745], [10.7182, 3.5684, 2.3599], [10.6846, 3.6114, 5.6726], [10.6936, 6.1128, 4.4897], [-0.0741, 12.2583, 0.6154], [0.0868, 12.3812, 3.2267], [10.7114, 6.0678, 7.0885], [10.74, 3.2116, 8.7814], [10.6803, 3.7013, 13.5534], [10.6791, 6.152, 12.2188], [0.0722, 12.3103, 8.3596], [-0.1618, 12.1911, 10.9639], [10.6723, 6.1627, 14.8737], [8.5384, 7.3615, 1.8997], [8.5421, 7.4041, 5.8006], [8.5617, -4.944, 4.495], [10.6901, -6.1909, 0.6162], [10.6845, -6.2197, 3.2536], [8.5461, -4.967, 7.124], [8.5623, 7.3612, 9.6868], [8.5482, 7.4102, 13.5392], [8.5495, -4.883, 12.2289], [10.6897, -6.2496, 8.355], [10.679, -6.1911, 11.0017], [8.5422, -4.9162, 14.8795], [-4.3229, -4.8747, -5.6333], [0.0072, 2.4119, 1.9442], [2.1239, 1.2558, 5.8266], [0.0025, 2.3805, 9.682], [2.1332, 1.2291, 13.5605], [6.4636, -1.2044, 1.9617], [8.5463, -2.4886, 5.7967], [6.4844, -1.1946, 9.666], [8.5217, -2.4611, 13.5523], [4.247, 2.502, 1.9595], [6.3919, 1.2365, 5.7861], [4.2472, 2.4466, 9.7192], [6.406, 1.227, 13.6078], [2.0833, 6.2002, 1.958], [4.2216, 4.9621, 5.8091], [2.0782, 6.186, 9.6489], [4.2845, 4.9206, 13.5546], [0.1276, 9.9389, 1.8414], [2.1367, 8.6663, 5.8007], [0.1286, 9.8865, 9.7559], [2.144, 8.611, 13.5586], [10.6823, -1.3662, 1.8492], [-0.0313, 4.9414, 5.7991], [10.6981, -1.3628, 9.7635], [0.0188, 4.9302, 13.5571], [8.4847, 2.5024, 1.9694], [10.6764, 1.2337, 13.5437], [6.3665, 6.1814, 1.9588], [8.5201, 4.9812, 5.7712], [6.3961, 6.1949, 9.7221], [8.5468, 4.9355, 13.6097], [4.329, 9.8925, 1.9479], [6.3939, 8.6494, 5.8288], [4.3311, 9.886, 9.6838], [6.4093, 8.6292, 13.5611], [2.199, -1.1966, 1.9373], [4.29, -2.4541, 5.817], [2.178, -1.2267, 9.6689], [4.2585, -2.4821, 13.5598], [10.6872, 6.1183, 1.9507], [0.0605, 12.3702, 5.7805], [10.666, 6.0363, 9.6305], [-0.0186, 12.3403, 13.545], [8.5485, -4.9902, 1.9396], [10.6815, -6.1571, 5.81], [8.5594, -4.9875, 9.6765], [10.6789, -6.1544, 13.551], [-2.1927, -6.031, -8.7592]]}}, "notes_on_the_results": {"doubts": ["Hop 13's Vineyard prefactor from form 4 is 0.045 THz, about a hundredfold or more from our hops' median. With thermal expansion, as used, that hop's prefactor from that form is 2.7 THz. We haven't tested whether the harmonic approximation holds there, so the rates or diffusion that rest on it, in PBEsol, may be far off."]}}, "along c": {"the hops in one period of r²SCAN's route, each in some orientation and sense": [17, 8, 9, 10, 11, 13, 10, 9, 8, 17, 3, 17, 8, 9, 10, 11, 13, 10, 9, 8, 17, 3], "limiting hop": {"r²SCAN": 17, "PBEsol": 17, "RPBE": 17}, "energies and rates": "the same as in the basal plane", "log10 of the defect's own diffusion coefficient at 300 °C, in cm²/s": {"r²SCAN": -27.9, "PBEsol": -27.0, "RPBE": -24.3}, "doubts": ["Some of these results are doubtful; see the notes after them."], "notes_on_the_results": {"doubts": ["Hop 13's Vineyard prefactor from form 4 is 0.045 THz, about a hundredfold or more from our hops' median. With thermal expansion, as used, that hop's prefactor from that form is 2.7 THz. We haven't tested whether the harmonic approximation holds there, so the rates or diffusion that rest on it, in PBEsol, may be far off."]}}}, "in a cell of 144 sites, which isn't used": {"migration barrier, eV": {"in the basal plane": {"r²SCAN": 2.93, "PBEsol": 2.88, "RPBE": 2.53}, "along c": {"r²SCAN": 2.93, "PBEsol": 2.88, "RPBE": 2.53}}}, "for reference, copper's vacancy, calculated alike": {"migration barrier, eV": {"r²SCAN": 0.81, "PBEsol": 0.82, "RPBE": 0.69}}, "doubts": ["No wider cell was run, for its cost.", "Some of these results are doubtful; see the notes after them."], "notes_on_the_results": {"doubts": ["The potential's search left paths untried or unsettled that might be lower.", "Its lowest form, or one on its route, disturbs atoms half a cell apart, and so feels its own image. A larger cell could change its energies by more than in our tests. ", "A proposed hop couldn't be followed between DFT's own forms, so a lower route may be missed.", "The search found other magnetic states, lower by up to 0.05 eV in r²SCAN. Their energies are used, but their structures weren't relaxed again. r²SCAN tends to overstate metals' magnetism.", "The crystal distorts easily: one vacancy or antisite can shift half of the bulk cell's atoms by about 0.07 Å or more, so its defects' energies and entropies may depend on the cell more than most crystals' do.", "In r²SCAN, PBEsol and RPBE one defect would take over 5% of the sites (stoichiometric) at some temperature up to 400 °C, so the dilute model gives no values there."]}, "run_times": ["r²SCAN relaxation of the crystal, and its stresses in each functional, in our DFT code (8 atoms): 67 s on 16 vCPUs (AMD EPYC).", "r²SCAN relaxation in our DFT code (144 atoms): 7 s on one H200.", "r²SCAN single point, with a search for lower electronic states, in our DFT code (144 atoms): 22 s on one H200.", "PBEsol single point, with a search for lower electronic states, in our DFT code (144 atoms): 13 s on one H200.", "RPBE single point, with a search for lower electronic states, in our DFT code (144 atoms): 13 s on one H200.", "r²SCAN vibrations in our DFT code, 2 runs (144 atoms): 16 s each on one H200.", "search for forms and paths on a learned potential, 2 runs (143 to 191 atoms): 8,237 to 12,022 s each on 16 vCPUs (AMD EPYC).", "r²SCAN single points on proposed structures in our DFT code, 10 runs (143 atoms): 217 to 671 s each on 16 vCPUs (AMD EPYC, Intel Xeon, Intel Xeon 6975P-C, Intel Xeon Platinum 8488C).", "r²SCAN relaxation in our DFT code, 39 runs (143 to 192 atoms): 10 to 25 s each on one H100.", "r²SCAN climbing-image elastic band in our DFT code, 44 runs (143 to 191 atoms): 27 to 161 s each on one H100.", "r²SCAN single point, with a search for lower electronic states, in our DFT code, 70 runs (143 to 192 atoms): 21 to 89 s each on one H100.", "PBEsol single point, with a search for lower electronic states, in our DFT code, 64 runs (143 to 192 atoms): 13 to 25 s each on one H100.", "RPBE single point, with a search for lower electronic states, in our DFT code, 62 runs (143 to 192 atoms): 13 to 25 s each on one H100.", "r²SCAN vibrations, for some of the atoms, in our DFT code, 38 runs (143 to 191 atoms): 116 to 271 s each on one H100.", "r²SCAN vibrations in our DFT code, 2 runs (192 atoms): 22 to 24 s each on one H100.", "r²SCAN single points on proposed structures in our DFT code, 6 runs (191 atoms): 13 to 26 s each on one H100.", "r²SCAN climbing-image elastic band in our DFT code, 7 runs (191 atoms): 2,112 to 7,354 s each on 16 vCPUs (AMD EPYC, Intel Xeon, Intel Xeon 6975P-C).", "r²SCAN vibrations, for some of the atoms, in our DFT code, 18 runs (191 atoms): 6,518 to 25,817 s each on 16 vCPUs (AMD EPYC, Intel Xeon).", "r²SCAN single point, with a search for lower electronic states, in our DFT code, in which at least one calculation stopped for want of memory, 8 runs (191 atoms): 447 to 1,833 s each on 16 vCPUs (AMD EPYC, Intel Xeon).", "RPBE single point, with a search for lower electronic states, in our DFT code, 9 runs (191 atoms): 168 to 700 s each on 16 vCPUs (AMD EPYC, Intel Xeon).", "r²SCAN single point, with a search for lower electronic states, in our DFT code (191 atoms): 1,851 s on 16 vCPUs (Intel Xeon).", "PBEsol single point, with a search for lower electronic states, in our DFT code, 7 runs (191 atoms): 144 to 451 s each on 16 vCPUs (AMD EPYC, Intel Xeon).", "search for forms and paths on a learned potential (191 atoms): 7,796 s on 32 vCPUs (Intel Xeon)."]}